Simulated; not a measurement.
{"formula": "Ru7B3", "space_group": "P6_3mc", "property": "lattice thermal conductivity", "of": {"temperature_K": 300}, "method": {"name": "the phonons' Boltzmann equation with three-phonon, four-phonon and isotope scattering but none by electrons, and wave-like tunnelling between branches, on forces from r²SCAN", "program": "The DFT code, phono3py 4.13 and FourPhonon 1.3, with our own scripts for the force constants", "known_error": "In our test on six metals, against the lattice's part in published calculations that have the electrons' scattering, three came within 15% and three were about 2 to 4 times too high, and four carbides and nitrides that we checked for their high values were 4 to 9 times too high."}, "notes": ["The conductivity is a mean over directions, for the perfect lattice as it is at 0 K, whether or not that survives to this temperature.", "The force constants were fitted to the forces in 70 randomly displaced supercells, without the long-range forces of Born charges, which need a gap.", "In r²SCAN the crystal has no gap, or one of under 0.1 eV. Heat that electrons carry, which is most of a good metal's, is left out, and so is their scattering of phonons. In our test, InAs, InSb and black phosphorus, whose calculated gaps are under 0.1 eV, came within 13% of their measured conductivities. Cu, TiC and θ-TaN came within 15% of the lattice's part in published calculations that have that scattering, but W was 4 times as high. Al was about 2 to 3.5 times as high as published even without it. TiN, HfN, TaC and NbC, which were checked for their high values, were 4 to 9 times as high as published lattice parts.", "The strongest bonds set the cubic forces' share, which says little of a loosely held atom.", "The carriers' medians are weighted by the heat that each mode carries, and that of the free path needn't be the product of the other two. These medians follow whichever modes still carry the heat, so more scattering can raise them.", "Branches are counted from the lowest at each wavevector.", "The phonons' mesh has 441 wavevectors, and a listed mode's share of the heat is that of all its equivalent wavevectors together. The modes nearest Γ also stand for the longer waves that the mesh misses, so their shares, and those of the lowest frequencies, depend on the mesh.", "Tunnelling between branches is in the conductivity, and is left out of the shares of the heat and of the medians. Tunnelling isn't calculated again for any figure in grains, with one isotope or without four-phonon scattering.", "The grains' walls are taken to scatter every phonon.", "The heat capacity and the diffusivity too are the vibrations' alone.", "The supercells' electrons are smeared by 0.2 eV, which weakens any anomaly that comes from the Fermi surface.", "Wavevectors q are in the reciprocal axes of the conventional cell."], "structure": {"cell": {"a": 7.46, "c": 4.703}, "sites": [["Ru", "2b", "1/3", "2/3", 0], ["Ru", "6c", 0.1214, 0.8786, 0.1712], ["Ru", "6c", 0.457, 0.543, 0.4977], ["B", "6c", 0.1897, 0.8103, 0.7607]], "relaxed_in": "r²SCAN", "starting_structure": "a measured one from the Crystallography Open Database"}, "values": {"conductivity_W_per_m_K": 4.0, "conductivity_by_axis_W_per_m_K": {"a": 3.7, "b": 3.7, "c": 4.5}, "isotopically_pure_conductivity_W_per_m_K": 4.1, "conductivity_in_100_nm_grains_W_per_m_K": 3.1, "lattice_thermal_diffusivity_mm2_per_s": 1.3, "isochoric_heat_capacity_MJ_per_m3_K": 3.09, "heat_carriers": {"median_free_path_nm": 18, "median_speed_km_per_s": 3.0, "median_lifetime_ps": 6.0, "percent_of_heat_capacity_that_carries_half_the_heat": 0.82}, "frequency_below_which_heat_is_carried_cm-1": {"50%": 75, "90%": 167}, "percent_of_heat_by_frequency_cm-1": {"0 to 40": 12, "40 to 60": 21, "60 to 80": 19, "80 to 100": 18, "100 to 120": 7, "120 to 140": 7, "140 to 160": 4, "160 to 180": 4, "180 to 200": 3, "over 200": 4}, "percent_of_heat_by_branch": {"1": 17, "2": 19, "3": 33, "4": 5, "5": 1, "6": 2, "7 to 60": 23}, "modes_that_carry_the_most_heat": [{"branch": 3, "at": "q = (1/7, 0, 0)", "equivalent_wavevectors": 6, "frequency_cm-1": 48, "speed_km_per_s": 6.3, "lifetime_ps": 21, "percent_of_heat": 9.6}, {"branch": 3, "at": "q = (1/7, 0, 1/9)", "equivalent_wavevectors": 12, "frequency_cm-1": 68, "speed_km_per_s": 5.8, "lifetime_ps": 12, "percent_of_heat": 8.4}, {"branch": 3, "at": "q = (1/7, 1/7, 1/9)", "equivalent_wavevectors": 12, "frequency_cm-1": 91, "speed_km_per_s": 5.0, "lifetime_ps": 8.7, "percent_of_heat": 3.8}, {"branch": 2, "at": "q = (1/7, 0, 0)", "equivalent_wavevectors": 6, "frequency_cm-1": 24, "speed_km_per_s": 3.2, "lifetime_ps": 25, "percent_of_heat": 3.0}, {"branch": 3, "at": "q = (0, 0, 1/9)", "equivalent_wavevectors": 2, "frequency_cm-1": 52, "speed_km_per_s": 6.3, "lifetime_ps": 16, "percent_of_heat": 3.0}, {"branch": 1, "at": "q = (1/7, 0, 1/9)", "equivalent_wavevectors": 12, "frequency_cm-1": 34, "speed_km_per_s": 3.1, "lifetime_ps": 12, "percent_of_heat": 2.5}, {"branch": 3, "at": "q = (1/7, 1/7, 0)", "equivalent_wavevectors": 6, "frequency_cm-1": 80, "speed_km_per_s": 5.4, "lifetime_ps": 9.3, "percent_of_heat": 2.5}, {"branch": 2, "at": "q = (1/7, 0, 1/9)", "equivalent_wavevectors": 12, "frequency_cm-1": 37, "speed_km_per_s": 3.3, "lifetime_ps": 10, "percent_of_heat": 2.4}], "heat_capacity_weighted_anharmonic_linewidth_percent_of_frequency": 2.1, "cubic_forces_at_classical_thermal_displacements_percent_of_harmonic": 17, "four_phonon_percent_of_heat_carrying_phonons_scattering": 5, "tunnelling_percent_of_conductivity": 9}, "ground_state": {"method": "r²SCAN", "program": "dft", "energy_above_hull_meV_per_atom": 72, "magnetic_order": "none"}, "notes_on_the_results": {"notes": ["The conductivity would be 5% higher without four-phonon scattering, and 1% higher in the relaxation-time approximation.", "Our own correction for the longest sound waves, which phono3py's mesh samples poorly, gives 13% of the conductivity.", "A separate calculation of its harmonic spectrum, by frozen waves, found no imaginary mode at its own wavevectors."]}, "run_times": {"this_property": ["Drawing of randomly displaced supercells: 2 s on 4 vCPUs (Intel Xeon).", "r²SCAN single point, 74 runs: from 26 s (60 atoms, 24 k-points) to 2.2 min (100 atoms, 18 k-points) on 16 vCPUs, summing to 75 min.", "phono3py and FourPhonon, phonon Boltzmann transport with three-phonon scattering and randomly sampled four-phonon processes, after a fit of force constants to given forces (20 atoms, 441 three-phonon q-points): 2.5 min on 16 vCPUs (AMD EPYC).", "Together these used 21 vCPU-hours."]}}